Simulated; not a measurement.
{"formula": "Ti2ON", "space_group": "P4/mmm", "property": "Raman spectrum", "method": {"name": "harmonic modes at Γ, from force constants by displacements in r²SCAN", "program": "The DFT code, with our own scripts for the modes and their symmetries", "known_error": "In our tests on 8 metals, half of 23 measured Raman lines were met within 2.1%, but three were 13 to 15% off."}, "notes": ["The magnetic order has less symmetry than the atoms, and the modes are averaged over its domains, so any splitting that it causes is left out.", "Scattering by magnons is left out.", "The k-points can move a metal's low modes far: in our tests a denser mesh raised one by half in one metal, and made a large imaginary one real in another."], "caution": "Some of these results are doubtful; see the notes after them.", "structure": {"cell": {"a": 3, "c": 4.247}, "sites": [["Ti", "1a", 0, 0, 0], ["Ti", "1d", 0.5, 0.5, 0.5], ["O", "1b", 0, 0, 0.5], ["N", "1c", 0.5, 0.5, 0]], "relaxed_in": "r²SCAN", "starting_structure": "an ordered model of a disordered alloy, made by putting other elements into a structure from the Materials Project or the Crystallography Open Database and relaxing it with the learned potential PET-OMat"}, "values": {"lines_allowed_by_symmetry": 0, "strongest_line_cm-1": null, "strongest_line_percent_of_area": null, "strongest_line_efficiency_1e-9_per_cm_per_sr": 0, "total_efficiency_1e-9_per_cm_per_sr": 0, "lines": [], "optical_modes_by_where_symmetry_allows_them": {"infrared": "3A2u + 3Eu"}}, "ground_state": {"method": "r²SCAN", "program": "dft", "energy_above_hull_meV_per_atom": 130, "magnetic_order": "antiferromagnetic", "kind_of_order_is_decided_in_this_method": false}, "notes_on_the_results": {"notes": ["There is no first-order Raman line. Weaker scattering by pairs of phonons isn't calculated.", "Its harmonic spectrum, by frozen waves, has a mode of 169i cm⁻¹ at M, so the crystal may distort at 0 K, and all of this is for the undistorted structure. r²SCAN can invent an imaginary mode in a magnetic metal: in our test it gave a stable ferromagnet (hcp Co) a large one, in two programs.", "The remaining notes are on the crystal's structure and ground state.", "The magnetic order is undecided, since the lowest states are too close to rank with confidence. Only some starts reach its moments, and DFT often gives such a metal moments that the real one lacks, so this one's may not be real."]}, "run_times": {"this_property": ["r²SCAN finite-difference Γ-point phonons with their ground state (8 atoms, 1,152 k-points, spin-polarised): 6.0 min on 16 vCPUs (AMD EPYC)."]}}